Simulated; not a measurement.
{"formula": "LiAc2Pt4Si3", "space_group": "P-4m2", "property": "electric field gradients and quadrupole couplings", "method": {"name": "r²SCAN", "program": "dft", "known_error": "In our tests on 74 crystals, 83 quadrupole couplings of various elements lay typically 10% from the measured ones, and within 25% four times in five, though small ones can be far off."}, "notes": ["Spin–orbit coupling is left out, which can move the gradients at and beside Pt. In our tests it moved some heavy elements' by next to nothing, and Bi's in Bi₂Se₃ by over half."], "caution": "Some of these results are doubtful; see the notes after them.", "structure": {"cell": {"a": 4.356, "c": 10.087}, "sites": [["Li", "1a", 0, 0, 0], ["Ac", "2g", 0, 0.5, 0.2441], ["Pt", "1c", 0.5, 0.5, 0.5], ["Pt", "1d", 0, 0, 0.5], ["Pt", "2g", 0, 0.5, 0.8695], ["Si", "1b", 0.5, 0.5, 0], ["Si", "2g", 0, 0.5, 0.6242]], "relaxed_in": "r²SCAN", "starting_structure": "a calculated one from the Alexandria database"}, "values": {"sites": null}, "ground_state": {"method": "r²SCAN", "program": "dft", "energy_above_hull_meV_per_atom": 0, "magnetic_order": "none"}, "notes_on_the_results": {"notes": ["The gradients are for atoms at rest. Vzz is the tensor's principal value of largest size, in 10²¹ V/m², and η its asymmetry. A site's number counts its element's sites in the structure's order. None is given as a value, since a gradient at Pt didn't settle.", "At Pt1, Vzz = +4.43 along c and η = 0. A coarser mesh of k-points changes it by 18%.", "The gradient at Pt2 didn't settle, since its Vzz of about −1.20 changes by 0.78 on a coarser mesh of k-points.", "At Pt3, Vzz = +52.0 at right angles to c and η = 0.42.", "By Löwdin's projections, Pt1's d orbitals hold 8.97 electrons, and dxy + dx²−y² − (dxz + dyz)/2 − dz² is −0.02, with z along the axis of Vzz; Pt3's d orbitals hold 9.03 electrons, and dxy + dx²−y² − (dxz + dyz)/2 − dz² is −0.12, with z along the axis of Vzz. These counts move charge from anions to cations, so they compare only between sites with like neighbours, and to about 0.03 electron. A positive imbalance makes Vzz more positive, but uneven p orbitals, which aren't counted, often outweigh it.", "Vzz at other sites: Li +0.15, Ac −18.8, Si1 +0.33, Si2 −0.45.", "At another element's site that isn't called unsure, a coarser mesh of k-points may change the gradient by up to a quarter, or by 0.04 × 10²¹ V/m² where it is small."]}, "run_times": {"this_property": ["r²SCAN single point with electric field gradients (10 atoms, 2,028 k-points, 800 eV cutoff): 87 s on 16 vCPUs (Intel Xeon).", "r²SCAN single point with electric field gradients (10 atoms, 968 k-points, 800 eV cutoff): 2.5 min on 4 vCPUs (Intel Xeon).", "r²SCAN single point (10 atoms, 486 k-points): 80 s on 4 vCPUs (Intel Xeon).", "Together these used 39 vCPU-minutes."]}}